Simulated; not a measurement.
{"formula": "Ca3ZnON2", "space_group": "P4/mmm", "property": "relaxed structure and formation energy", "method": {"name": "r²SCAN", "program": "dft", "known_error": "On compounds other than oxides and halides in our tests, it missed measured formation enthalpies by 0.06 eV per atom and volumes by 1.6% on average. Its competing phases and elements may have used any of our builds. Put on one zero, their energies agreed within 0.13 meV per atom in nine of ten, but about one magnetic run in fifty ended in another state."}, "notes": ["A learned potential took the relaxation's first steps, and DFT finished it. No distortion of lower symmetry was looked for, except any that an order of spins or orbitals brings, so the crystal may be unstable against one.", "The hull is built from a list of measured and predicted phases of these elements, in the same method. Most of those were relaxed by a learned potential and then loosely by DFT, which in a few left the potential's cell as it was.", "A label such as Ca1 counts that element's sites, in the structure's order.", "The formation energy is relative to fcc Ca, hcp Zn, O₂ molecules and N₂ molecules.", "Our list of phases has no other structure of this formula, so none was compared."], "values": {"formation_energy_eV_per_atom": -1.529, "energy_above_hull_meV_per_atom": 11, "cohesive_energy_eV_per_atom": 4.41, "band_gap_eV": 0.84, "gap_is_direct": false, "least_direct_gap_eV": 1.57, "density_g_per_cm3": 3.57, "volume_Å3_per_atom": 15.27, "magnetic_order": "none", "dimensions_of_bonding": 3, "is_polar": false, "nearest_neighbours_Å": {"Zn–N": 1.82, "Ca–O": 2.29, "Ca–N": 2.48}, "neighbours": {"Ca1": "2 N at 2.48 Å and 4 O at 2.49 Å [CaN₂O₄ octahedron]", "Ca2": "1 O at 2.29 Å and 4 N at 2.50 Å [CaON₄ square pyramid]", "Zn": "2 N at 1.82 Å (180° apart)", "O": "6 Ca (2 at 2.29 and 4 at 2.49 Å)", "N": "1 Zn at 1.82 Å and 5 Ca (1 at 2.48 and 4 at 2.50 Å)"}, "shortest_distances_of_other_pairs_Å": {"Ca–Zn": 3.2, "Ca–Ca": 3.38, "Zn–Zn": 3.53}, "lowest_mixture_of_other_formulas": [{"formula": "Ca2ZnN2", "space_group": "I4/mmm", "share_of_atoms": 0.714, "formation_energy_eV_per_atom": -0.869, "structure_is_from": "the Materials Project"}, {"formula": "CaO", "space_group": "Fm-3m", "share_of_atoms": 0.286, "formation_energy_eV_per_atom": -3.219, "structure_is_from": "the Materials Project"}], "energy_above_that_mixture_meV_per_atom": 11}, "structure": {"cell": {"a": 3.526, "c": 8.598}, "sites": [["Ca", "1a", 0, 0, 0], ["Ca", "2h", 0.5, 0.5, 0.266], ["Zn", "1b", 0, 0, 0.5], ["O", "1c", 0.5, 0.5, 0], ["N", "2g", 0, 0, 0.2879]], "relaxed_in": "r²SCAN", "before_relaxation": {"source": "a calculated one from the Alexandria database", "space_group": "P4/mmm", "cell": {"a": 3.554, "c": 8.677}, "sites": [["Ca", "1a", 0, 0, 0], ["Ca", "2h", 0.5, 0.5, 0.2655], ["Zn", "1b", 0, 0, 0.5], ["O", "1c", 0.5, 0.5, 0], ["N", "2g", 0, 0, 0.2866]]}}, "notes_on_the_results": {"notes": ["Through its 4 O and 2 N, Ca1 shares edges with 12 Ca, and corners with 4 Ca (Ca–O–Ca 180°). Through its 1 O and 4 N, Ca2 shares edges with 8 Ca, and corners with 5 Ca (Ca–O/N–Ca 171 to 180°). That count leaves out Zn.", "No moments survive from a start with parallel spins.", "The band gap is indirect, from Z to R. The least direct gap lies at Γ.", "At its size, the gap in r²SCAN is typically 20 to 40% too narrow, by our tests, and can be under half the real one."]}, "run_times": {"relaxation_and_ground_state": ["The learned potential PET-MAD, first guess at the structure, which DFT may not use (7 atoms): 14 s on 4 vCPUs (AMD EPYC).", "r²SCAN single point, 3 runs (7 atoms): from 7 s (384 k-points) to 11 s (512 k-points) on 4 vCPUs (AMD EPYC), summing to 26 s.", "r²SCAN relaxation (7 atoms, 192 k-points, 5 steps): 11 s on 4 vCPUs (AMD EPYC).", "r²SCAN single point with band energies, 2 runs (7 atoms, 196 k-points): 6 s (bands at 10 k-points) and 11 s (bands at 117 k-points) on 4 vCPUs (AMD EPYC).", "Together these used 4.5 vCPU-minutes."]}}